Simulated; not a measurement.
{"formula": "Sr3CoIrO6", "space_group": "C2/c", "property": "electric field gradients and quadrupole couplings", "method": {"name": "r²SCAN+U (U = 2.3 eV on Co)", "program": "dft", "known_error": "These runs use the DFT code's usual PAW data, as the ground state did."}, "notes": ["The gradients are for atoms at rest. Vzz is the tensor's principal value of largest size. A coupling is the size of eQVzz/h, for the isotope's tabulated quadrupole moment Q (Stone, IAEA, INDC(NDS)-0833, 2021). A site's number counts its element's sites in the structure's order.", "Spin–orbit coupling is left out, which can move the gradients at and beside Ir. In our tests it moved some heavy elements' by next to nothing, and Bi's in Bi₂Se₃ by over half.", "The gradients are those of the magnetic state, whose order, uneven filling of the orbitals or slight distortion can give a site a gradient or an asymmetry that the structure's symmetry forbids. Where it makes a site's atoms differ, the largest is given. An NQR line leaves out the hyperfine field of that order, which would split it.", "The gradient at Ir depends on how its open d shell is filled, which spin–orbit coupling, left out here, can change. In our tests on four salts of Fe with nearly degenerate d orbitals, the splittings were mostly 1.6 to 3 times too large.", "The remaining notes are on the crystal's structure and ground state.", "The magnetic orders were compared without spin–orbit coupling, which is strong on Ir, and can change which is lowest.", "r²SCAN+U can choose the wrong magnetic order, or give one to a crystal that really has none.", "With a U, an order of the d orbitals can distort a crystal far more than it really does."], "caution": "Some of these results are doubtful; see the notes after them.", "structure": {"cell": {"a": 9.39, "b": 9.62, "c": 6.605, "beta": 93.19}, "sites": [["Sr", "4e", 0, 0.113, 0.25], ["Sr", "8f", 0.1822, 0.4308, 0.3826], ["Co", "4e", 0, 0.7436, 0.25], ["Ir", "4c", 0.25, 0.25, 0], ["O", "8f", 0.0564, 0.3453, 0.0289], ["O", "8f", 0.1267, 0.0889, 0.9073], ["O", "8f", 0.2289, 0.3189, 0.7141]], "relaxed_in": "r²SCAN+U (U = 2.3 eV on Co)", "starting_structure": "a calculated one from the Materials Cloud three-dimensional crystals database, as copied in the data set Massive Atomic Diversity"}, "values": {"sites": {"Sr1": {"Vzz_1e21_V_per_m2": 3.48, "asymmetry": 0.64, "isotope": "87Sr", "quadrupole_coupling_size_MHz": 25.7, "highest_NQR_line_MHz": 4.14}, "Sr2": {"Vzz_1e21_V_per_m2": 4.19, "asymmetry": 0.25, "isotope": "87Sr", "quadrupole_coupling_size_MHz": 30.9, "highest_NQR_line_MHz": 5.13}, "Co": {"Vzz_1e21_V_per_m2": -4.61, "asymmetry": 0.28, "isotope": "59Co", "quadrupole_coupling_size_MHz": 46.8, "highest_NQR_line_MHz": 9.95}, "Ir": {"Vzz_1e21_V_per_m2": -29.6, "asymmetry": 0.43, "Vzz_axis": "at 78° to its shortest bond (to O)", "isotope": "191Ir", "quadrupole_coupling_size_MHz": 584, "highest_NQR_line_MHz": 301}, "O1": {"Vzz_1e21_V_per_m2": 6.98, "asymmetry": 0.68, "isotope": "17O", "quadrupole_coupling_size_MHz": 4.32, "highest_NQR_line_MHz": 1.2}, "O2": {"Vzz_1e21_V_per_m2": 6.76, "asymmetry": 0.96, "isotope": "17O", "quadrupole_coupling_size_MHz": 4.18, "highest_NQR_line_MHz": 1.11}, "O3": {"Vzz_1e21_V_per_m2": 6.63, "asymmetry": 0.9, "isotope": "17O", "quadrupole_coupling_size_MHz": 4.11, "highest_NQR_line_MHz": 1.1}}}, "ground_state": {"method": "r²SCAN+U", "program": "dft", "energy_above_hull_meV_per_atom": 0, "magnetic_order": "ferromagnetic", "kind_of_order_is_decided_in_this_method": false}, "notes_on_the_results": {"notes": ["By Löwdin's projections in the DFT code, Ir's d orbitals hold 7.07 electrons, and dxy + dx²−y² − (dxz + dyz)/2 − dz² is −0.58, with z along the axis of Vzz. These counts move charge from anions to cations, so they compare only between sites with like neighbours, and to about 0.03 electron. A positive imbalance makes Vzz more positive, but uneven p orbitals, which aren't counted, often outweigh it.", "The gradient at Ir is less sure than the known error says.", "Where the asymmetry is near 1, Vzz's sign and axis say little.", "The remaining notes are on the crystal's structure and ground state.", "The crystal's relaxation began in space group R-3c with 22 atoms in the primitive cell, and didn't keep that symmetry.", "The magnetic order is undecided, since the lowest states are too close to rank with confidence.", "The electrons with a U may settle in several states, and this is the lowest that a search found in this cell.", "The crystal has moments on Ir, which has no U, and in our tests on such compounds the gap in r²SCAN+U was typically a third of HSE06's.", "We don't give the band gap with spin–orbit coupling, which is in doubt."]}, "run_times": {"this_property": ["r²SCAN+U single point with electric field gradients (22 atoms, 128 k-points, spin-polarised): 5.3 min on 4 vCPUs (Intel Xeon).", "r²SCAN+U single point (22 atoms, 128 k-points, spin-polarised): 34 s on 16 vCPUs (AMD EPYC).", "Together these used 30 vCPU-minutes."]}}